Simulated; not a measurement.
{"formula": "KLiTiSe3", "space_group": "C2/c", "property": "spin–orbit splittings at the band edges", "method": {"name": "r²SCAN with spin–orbit coupling", "program": "dft", "known_error": "In our tests on 11 semiconductors with no atom heavier than tellurium, r²SCAN's split-off energies were typically 5% under the measured ones (in Carrier and Wei, arXiv:cond-mat/0403409), while its gaps are usually too narrow, and its spin splittings have had only one test against measurement (Sakano et al., arXiv:1205.3005)."}, "notes": ["The bands, and so the gap, were made self-consistent with spin–orbit coupling, with no atom moved.", "The crystal has an inversion, which with time reversal keeps every level twofold, so no band's spins are split."], "caution": "The crystal's structure or ground state is in some doubt; see the notes after the results.", "values": {"r²SCAN_gap_without_the_coupling_eV": 0.89, "r²SCAN_gap_with_the_coupling_eV": 0.89, "valence_top_at": "Γ", "conduction_bottom_at": "Γ", "valence_spin_splitting_meV": 0, "valence_spin_splitting_coefficient_α_eV_Å": 0, "conduction_spin_splitting_meV": 0, "conduction_spin_splitting_coefficient_α_eV_Å": 0}, "structure": {"cell": {"a": 6.908, "b": 13.101, "c": 6.748, "beta": 102.41}, "sites": [["K", "4e", 0, 0.2473, 0.25], ["Li", "4e", 0, 0.9283, 0.25], ["Ti", "4e", 0, 0.5569, 0.25], ["Se", "4e", 0, 0.7351, 0.25], ["Se", "8f", 0.2415, 0.4617, 0.5067]], "relaxed_in": "r²SCAN+rVV10", "starting_structure": "a calculated one, made by putting other elements into a structure from the Materials Project or the Crystallography Open Database and relaxing it with the learned potential PET-OMat"}, "ground_state": {"method": "r²SCAN+rVV10", "program": "dft", "energy_above_hull_meV_per_atom": 17, "magnetic_order": "none"}, "notes_on_the_results": {"notes": ["Without the coupling, neither edge is a threefold level that lies clear of the other bands, so no split-off energy is given.", "The remaining notes are on the crystal's structure and ground state.", "At its size, the gap in r²SCAN+rVV10 is typically 20 to 40% too narrow, by our tests, and can be under half the real one."]}, "run_times": {"this_property": ["r²SCAN single point, 2 runs (12 atoms): 11 s (36 k-points) and 19 s (135 k-points) on 4 vCPUs (AMD EPYC).", "r²SCAN single point with band energies (12 atoms, 90 k-points, bands at 145 k-points): 45 s on 16 vCPUs (Intel Xeon).", "r²SCAN single point with band energies (12 atoms, 90 k-points, bands at 5 k-points): 15 s on 4 vCPUs (AMD EPYC).", "r²SCAN+SOC single point with band energies (12 atoms, 60 k-points, with a search for the band edges over many further k-points): 47 s on 16 vCPUs (Intel Xeon).", "Together these used 28 vCPU-minutes."]}}